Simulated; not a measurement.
{"formula": "LaCoNi", "space_group": "P-6m2", "property": "altermagnetism and spin splitting", "method": {"name": "r²SCAN", "program": "dft", "known_error": "Its classing of a given order agreed with a second analysis for all 137 antiferromagnets in our tests, so it is as sure as the calculated order and structure."}, "notes": ["The remaining notes are on the crystal's structure and ground state.", "r²SCAN puts the magnetic metals Cr, Fe and Co too low in energy beside many of their compounds, so one that has been made can seem unstable, most of all where that element is among its competing phases.", "r²SCAN can give a metal moments that are too large, or that the real one lacks, and can choose the wrong order."], "caution": "The crystal's structure or ground state is in some doubt; see the notes after the results.", "values": {"is_altermagnet": false, "largest_spin_moment_within_a_sphere_μB": 1.51}, "structure": {"cell": {"a": 4.057, "c": 4.082}, "sites": [["La", "1a", 0, 0, 0], ["Co", "1d", "1/3", "2/3", 0.5], ["Ni", "1f", "2/3", "1/3", 0.5]], "relaxed_in": "r²SCAN", "starting_structure": "a calculated one from the Alexandria database"}, "ground_state": {"method": "r²SCAN", "program": "dft", "energy_above_hull_meV_per_atom": 128, "magnetic_order": "antiferromagnetic"}, "notes_on_the_results": {"notes": ["In the calculated order, spins are opposed in 2/3 of the Co–Co pairs at 4.06 Å and in none at 4.08 Å. The real crystal's pattern can be another.", "It isn't an altermagnet, since a translation takes one spin's atoms to the other's, which makes the two spins' bands the same at every k-point. None of the orders that were searched is one.", "The remaining notes are on the crystal's structure and ground state.", "Another structure of this formula, one from Alexandria in space group Imma, lies 50 meV per atom below the crystal.", "In its magnetic order, a distortion strains the crystal by up to 1.0% and shifts atoms by up to 0.03 Å, which is averaged out in the structure that is given."]}}